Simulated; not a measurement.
{"formula": "Ba2RhAu", "space_group": "Amm2", "property": "Mössbauer parameters", "of": {"nucleus": "197Au"}, "method": {"name": "r²SCAN", "program": "dft", "known_error": "Those of linear gold(I) were 11 to 38% too small, and those of square-planar gold(III) up to 1.9 mm/s off, most of all where the measured one is near zero."}, "notes": ["Spin–orbit coupling is left out, which can move the gradients at and beside Au. In our tests it moved some heavy elements' by next to nothing, and Bi's in Bi₂Se₃ by over half.", "Where the asymmetry is near 1, the signs and Vzz's axis say little.", "The line was fitted to shifts from −1.47 to +2.45 mm/s, so one outside that range may be further off."], "values": {"sites": {"Au": {"isomer_shift_mm_per_s": null, "quadrupole_splitting_mm_per_s": 3.28, "Vzz_1e21_V_per_m2": 27.6, "asymmetry": 0.87, "Vzz_axis": "along b"}}}, "structure": {"cell": {"a": 4.648, "b": 4.543, "c": 11.693}, "sites": [["Ba", "2a", 0, 0, 0], ["Ba", "2b", 0.5, 0, 0.2806], ["Rh", "2a", 0, 0, 0.7049], ["Au", "2b", 0.5, 0, 0.5766]], "relaxed_in": "r²SCAN", "starting_structure": "a calculated one, made by putting other elements into a structure from the Materials Project or the Crystallography Open Database and relaxing it with the learned potential PET-OMat"}, "ground_state": {"method": "r²SCAN", "program": "dft", "energy_above_hull_meV_per_atom": 40, "magnetic_order": "none"}, "notes_on_the_results": {"notes": ["The parameters are for atoms at rest. Velocities are for the γ ray of 77.3 keV. The splitting has the sign of eQVzz, for the ground level's tabulated quadrupole moment Q of +547 mb (Stone, IAEA, INDC(NDS)-0833, 2021).", "At Au the isomer shift comes out as +6.87 mm/s.", "By Löwdin's projections in the DFT code, Au's d orbitals hold 9.67 electrons, and dxy + dx²−y² − (dxz + dyz)/2 − dz² is −0.01, with z along the axis of Vzz. These counts move charge from anions to cations, so they compare only between sites with like neighbours, and to about 0.03 electron. A positive imbalance makes Vzz more positive, but uneven p orbitals, which aren't counted, often outweigh it.", "The isomer shift is against a source in Pt, from the density at the nucleus by a straight line that is fitted to the measured shifts of 12 sites. It misses those by nearly a fifth of their range, so the shift isn't given as a value."]}, "run_times": {"this_property": ["r²SCAN single point with electric field gradients (4 atoms, 8,400 k-points): 6.6 min on 4 vCPUs (Intel Xeon).", "r²SCAN single point with electric field gradients on a coarser k-mesh as a check (4 atoms, 3,240 k-points): 2.6 min on 4 vCPUs (Intel Xeon).", "r²SCAN single point (4 atoms, 1,600 k-points): 48 s on 4 vCPUs (AMD EPYC).", "Together these used 40 vCPU-minutes."]}}